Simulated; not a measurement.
{"formula": "CaScS2F", "space_group": "P4/nmm", "property": "surface energy and band edges", "of": {"face": "(1 1 1)", "termination": "Ca, with S at 0.26 Å beneath it as cut"}, "method": {"name": "r²SCAN on a slab, with HSE06 for the band edges that are marked so", "program": "dft", "known_error": "In our tests on ten faces, ionisation energies were on average 0.4 eV off in HSE06 and 0.8 in r²SCAN, and up to 1.1 and 1.7 too low (MgO), and seven faces' affinities 0.3 and 0.4 eV off on average, and up to 0.9 and 1.2; the surface energy is untested."}, "notes": ["The cut breaks 5.6 Ca–F (2.31 Å), 5.6 Ca–S (2.97 Å) and 5.6 Sc–S (2.68 Å) bonds per nm², for the two new faces together.", "The slab is bare and stoichiometric. A learned potential (PET-OMat) chose its cut and starting positions, from which r²SCAN relaxed it, with its middle held. A reconstruction may have been missed."], "caution": "The crystal's structure or ground state is in some doubt; see the notes after the results.", "structure": {"origin_choice": 2, "cell": {"a": 3.747, "c": 13.193}, "sites": [["Ca", "2c", 0.25, 0.25, 0.1031], ["Sc", "2c", 0.25, 0.25, 0.6191], ["S", "2c", 0.25, 0.25, 0.4098], ["S", "2c", 0.25, 0.25, 0.7957], ["F", "2a", 0.75, 0.25, 0]], "relaxed_in": "r²SCAN", "starting_structure": "a calculated one from the Alexandria database", "slab": {"atoms": 60, "thickness_A": 15.6, "surface_cell": {"a": 5.3, "b": 13.71, "gamma": 78.9}}}, "values": {"surface_energy_J_per_m2": 0.58, "ionisation_energy_eV": 5.33, "electron_affinity_eV": 4.84, "ionisation_energy_hse06_eV": 5.65, "electron_affinity_hse06_eV": 4.62, "gap_at_face_eV": 0.49, "tensile_surface_stress_averaged_over_directions_N_per_m": 0.9, "outer_atoms_move_out_from_slab_middle_A": {"Ca": -0.25}}, "ground_state": {"method": "r²SCAN", "program": "dft", "energy_above_hull_meV_per_atom": 70, "magnetic_order": "none"}, "notes_on_the_results": {"notes": ["The remaining notes are on the crystal's structure and ground state.", "In r²SCAN, a gap as narrow as this crystal's is often half the real one, or less."]}, "run_times": {"this_property": ["The learned potential PET-OMat, first guess at the structure, which DFT may not use (10 atoms): 8 s on 4 vCPUs (Intel Xeon).", "The learned potential PET-OMat, screening and relaxations of candidate slabs, 3 runs (at most 128 atoms): from 20 s (1 face) to 4.3 min (13 faces) on 16 vCPUs, summing to 5.4 min.", "r²SCAN relaxation in a fixed cell, 5 runs (cell with vacuum): from 8 s (20 atoms, 36 k-points, 2 steps) to 61 s (60 atoms, 10 k-points, 5 steps) on 16 vCPUs (Intel Xeon), summing to 3.7 min.", "r²SCAN relaxation in a fixed cell (10 atoms, 36 k-points, cell with vacuum, 4 steps): 26 s on 4 vCPUs (Intel Xeon).", "r²SCAN single point, 5 runs (cell with vacuum): from 12 s (40 atoms, 8 k-points) to 85 s (60 atoms, 18 k-points) on 16 vCPUs, summing to 3.4 min.", "r²SCAN single point, 7 runs: from 6 s (10 atoms, 25 k-points, cell with vacuum) to 38 s (30 atoms, 10 k-points, cell with vacuum) on 4 vCPUs (Intel Xeon), summing to 2.5 min.", "r²SCAN single point with band energies, 3 runs (cell with vacuum): from 7 s (20 atoms, 64 k-points, bands at 23 k-points) to 91 s (60 atoms, 18 k-points, bands at 18 k-points) on 16 vCPUs, summing to 2.2 min.", "r²SCAN single point with band energies, 2 runs (10 atoms, bands at 1 k-point): 11 s (98 k-points) and 19 s (128 k-points) on 4 vCPUs (Intel Xeon).", "HSE06 single point, 4 runs: from 8 s (10 atoms, 98 k-points) to 87 s (40 atoms, 8 k-points, cell with vacuum) on 16 vCPUs, summing to 3.1 min.", "Together these used 5.0 vCPU-hours.", "These runs were for 3 cuts of its faces together."]}}